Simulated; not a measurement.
{"step": "IrCp(CO)2* + O* → Ir(CO)2* + cyclo[CH(O)CHCHCHCH]*", "covered_by": "O*, 14 in the cell, or 7.7 a nm²", "abbreviations": {"Cp": "cyclopentadienyl, C5H5"}, "face": "Ir(211)", "about": "Part of a network of reactions for the thermal atomic layer deposition of Ir on itself. The slab was cut from the crystal at rev-vdW-DF2's lattice (a = 3.859 Å), and is 8.5 Å thick, with its lowest 50% of atoms held. It has (111) terraces three atoms wide, between (100) steps. In rev-vdW-DF2's tests of this slab with Cl, CO and an adatom, a finer k-mesh than the energies' moved an energy of adsorption by up to 0.008 eV (0.4%), a wider cell (where the site was the same) by 0.009 eV (0.5%), and more held layers by 0.02 eV (1.2%), where the percentages are of those energies' mean size.", "method": "Plane-wave PAW DFT in our DFT code. rev-vdW-DF2 made the structures and vibrations, from starts that learned potentials proposed, and r²SCAN+rVV10, optB88-vdW and RPBE are single points on those structures. optB88-vdW is close kin to rev-vdW-DF2, so their agreement shows little. RPBE has no dispersion, so it binds large fragments too weakly, to the slab and to each other. A star marks what is adsorbed. Energies are electronic, with no zero-point energy unless they say so. PET-MAD ran with D3 dispersion. The slab is Ir120, with its lowest 60 atoms held, in a cell of 1.82 nm² by 27.5 Å, with a dipole correction. Its k-mesh is 2×2 shifted for structures and 2×2 shifted for energies, which are extrapolated from a Gaussian smearing of 0.2 eV. Each energy had a search for lower electronic states. rev-vdW-DF2's also tested for a magnet, and the other methods have spin only where it found one. In a bond or a structure the slab's atoms are marked (s) and the layer's (l), and z is from the slab's highest atom under the layer alone. Atoms count as bonded within 1.22 times the sum of their covalent radii plus 0.1 Å, and hollows of different stacking aren't told apart. Wavenumbers are with the slab held still, so by the reduced mass the stretch of a bond to one of its atoms is too low, by up to about half where that atom is much the lighter. The layer is held still too, so the stretch of a heavy atom's bond to one of its light atoms can be several times too low. The layer's copies are spectators, and whatever the equation names is added to them. Every structure has that same count, which stay whole on the slab but are arranged anew, and its energy is taken against the layer alone, as its own search arranged it, which needn't be the lowest way. What is added can squeeze the spectators into the rest of a small cell, which can cost more than on a wide face at this coverage. Only a metal atom that is added, bare or in a complex, may bond to spectators, and not if one of its ligands is their like. Any other bond to one counts as another species, and so as another step. Whether such a layer would form, or last at a process's temperature, isn't tested here. Each reactant and product is at its lowest found, in a cell of its own with the whole layer. But IrCp(CO)2* was sought by landing the free molecule, so a lower form may lie behind a barrier. A path may pass through such a form, and the values still count from the given one.", "the_layer_alone_in_rev-vdW-DF2": {"copies_by_their_bonds": {"O to 2 Ir": 10, "O to 3 Ir": 4}}, "search": "The learned potential PET-MAD began 64 scans, tried tops in 80 further arrangements of the spectators, and refined the lowest. DFT tried 3 of its lowest paths, and a lower one may exist. Moves between sites, of the spectators too, are taken to be faster than the step.", "known_errors": ["Against 15 barriers of small molecules on Ru, Rh, Ir and NiAl, derived from measurements (three are those of functionals that match molecular beams, one of them RPBE), the mean absolute error was 0.41 eV (46% of the mean size) in rev-vdW-DF2, 0.50 (55%) in r²SCAN+rVV10, 0.35 (39%) in optB88-vdW and 0.16 (18%) in RPBE. On average rev-vdW-DF2 put the 7 from the gas 0.56 eV (77%) too low, the 5 splittings on the surface 0.29 eV (31%) too low and the 3 recombinations 0.28 eV (22%) too high. In rev-vdW-DF2, 29 differences between them of over 0.2 eV (0.87 on average) were 58% off, and 86% had the right sign. So rev-vdW-DF2 missed our pass mark (0.2 eV and 25%, with differences under 50% off and 85% right in sign). RPBE met it. Trends between faces are barely tested. No measured case had a halogen, a precursor or a large ligand, or was on Mo or a silicide.", "In all 26 whole reactions that were checked against tabulated enthalpies (of metal halides, carbonyls and RuO₄), all four methods put the way from the gaseous precursor to the film too far uphill, by a mean 1.6 to 1.9 eV a molecule (47% to 57% of the mean size). Their spread doesn't show this error, and how it's shared among the steps is unknown.", "That check is of clean faces. Among spectators only two values were checked, water's binding among O on Ru and CO's barrier to burning among O on Rh (with 0.44 of a layer, against the measured 0.5), and the mean absolute error was 0.18 eV (20% of the mean size) in rev-vdW-DF2, 0.33 (37%) in r²SCAN+rVV10, 0.18 (21%) in optB88-vdW and 0.27 (30%) in RPBE. These are too few for a pass.", "A lower arrangement may exist. A fragment that is no step's reactant has seldom had such a start.", "Of 161 random states and tops on covered faces, a search twice as long from another seed found one lower by over 0.1 eV for 29 (18%), by 1.12 eV at most, and only a higher one for 25. It found one for 1 of the 2 that had none.", "In 14 random cases with no spin in the narrower cells, VASP's r²SCAN+rVV10 gave the saddles' heights over their two ends within 0.008 eV of this program's on average (1.0% of their mean size), and 0.04 eV at worst."], "outcome": "On the lowest proposed path DFT couldn't converge this step's saddle, so the barrier is only an estimate, which may be too high or too low. The top is no stationary point: DFT relaxed it with its reacting coordinates held where PET-MAD's path was highest, and with springs on any other bond within the adsorbate that was about to part. Its distances from the slab were held too, as a first relaxation slid away from that point or was otherwise unsound. ", "in_rev-vdW-DF2": {"apart": {"IrCp(CO)2*": "Ir to 5 Ir; C to 1 Ir (×3)", "O*": "O to 3 Ir"}, "at_the_top": {"bonds_to_the_slab_Å": {"Ir1–Ir(s)": [2.64, 2.65, 2.66, 2.71, 2.8], "C6–Ir(s)": [2.31], "C8–Ir(s)": [2.21], "C12–Ir(s)": [2.06], "O16–Ir(s)": [2.09, 2.11, 2.26]}, "own_bonds_Å": {"C2–C4": 1.45, "C4–C6": 1.46, "C6–C8": 1.44, "C2–C10": 1.38, "C8–C10": 1.47, "Ir1–C12": 1.99, "C12–O13": 1.18, "Ir1–C14": 1.87, "C14–O15": 1.16}, "bader_charge_e": -0.47, "bader_charges_e": {"Ir1": 0.28, "C2": -0.03, "C4": 0.12, "C6": -0.06, "C8": -0.09, "C10": -0.01, "C12": 0.81, "O13": -1.06, "C14": 0.93, "O15": -1.08, "O16": -0.76}, "work_function_eV": {"the_layer_alone": 6.82, "with_it": 5.96}, "wavenumbers_cm-1": "435i 42 63 73 78 84 113 122 128 140 189 206 250 285 354 363 407 413 432 433 476 499 541 581 768 780 797 826 865 917 969 987 995 1033 1074 1086 1254 1300 1317 1364 1457 1815 1972 3083 3105 3140 3148 3176", "to_the_nearest_spectators_Å": ["C6–O(l) 2.50", "O16–O(l) 2.79", "O15–O(l) 3.31"]}}, "notes": ["Some of the clean face's values are from a cell of another width.", "The clean face's top is no saddle."], "doubts": ["Some of these results are doubtful; see the notes after them."], "notes_on_the_results": {"doubts": ["In rev-vdW-DF2 1 of 5 starts of IrCp(CO)2* didn't stay as they were. The lowest of those bonded to a spectator, or changed or pushed off one, 0.50 eV above the given state.", "IrCp(CO)2* on the clean face has a ring that lies on the slab, and holds its Ir by only one carbon, so it's well on the way to splitting.", "IrCp(CO)2* on the clean face has a pose 0.35 eV lower in rev-vdW-DF2 that counts as broken, though its Ir–C distance is only 2.79 Å, so its energy depends on where a bond is taken to end.", "In rev-vdW-DF2 3 of 5 starts of IrCp(CO)2* on the clean face didn't stay as they were. The lowest of those became Ir(CO)2* + (Cp)*, 0.52 eV below the given state, which may be short-lived.", "On PET-MAD 21 of 112 starts of IrCp(CO)2* on the clean face broke up, so it may split as it lands. Its state is only the lowest that stayed whole."]}, "run_times": ["a search for a fragment's layers with the learned potential PET-MAD (158 atoms): 4,424 s on 16 vCPUs (AMD EPYC).", "anneals by molecular dynamics, and relaxations with a learned potential, and not DFT (134 atoms): 85 s on one shared H100.", "relaxations with a learned potential, and not DFT (134 atoms): 1 s on one shared H100.", "rev-vdW-DF2 relaxation of a slab in our DFT code, 4 runs (134 atoms): 183 to 268 s each on 16 vCPUs (AMD EPYC, Intel Xeon).", "rev-vdW-DF2 single point on a slab in our DFT code, with a search for lower electronic states, 4 runs (134 to 150 atoms): 111 to 1,066 s each on 16 vCPUs (AMD EPYC, Intel Xeon).", "a search for a fragment's poses with the learned potential PET-MAD (135 atoms): 1,987 s on 16 vCPUs (AMD EPYC).", "a search for a step's saddles with the learned potential PET-MAD, 2 runs (136 to 150 atoms): 6,782 to 13,095 s each on 16 vCPUs (Intel Xeon).", "a search for a fragment's poses among spectators with the learned potential PET-MAD (149 atoms): 1,785 s on 16 vCPUs (AMD EPYC).", "rev-vdW-DF2 search for a saddle and its ends in our DFT code, with the learned potential PET-MAD choosing the steps (150 atoms): 16,181 s on 16 vCPUs (AMD EPYC).", "r²SCAN+rVV10 single point on a slab in our DFT code, with a search for lower electronic states, 2 runs (134 to 150 atoms): 425 to 823 s each on 16 vCPUs (Intel Xeon).", "optB88-vdW single point on a slab in our DFT code, with a search for lower electronic states, 2 runs (134 to 150 atoms): 113 to 332 s each on 16 vCPUs (AMD EPYC, Intel Xeon).", "RPBE single point on a slab in our DFT code, with a search for lower electronic states, 2 runs (134 to 150 atoms): 224 to 433 s each on 16 vCPUs (Intel Xeon).", "rev-vdW-DF2 relaxation of a held top in our DFT code, with the learned potential PET-MAD choosing the steps (150 atoms): 604 s on 16 vCPUs (Intel Xeon).", "rev-vdW-DF2 force constants of an adsorbate by finite differences in our DFT code, 3 runs (150 atoms): 2,028 to 5,056 s each on 16 vCPUs (Intel Xeon)."]}